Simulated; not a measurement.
{"formula": "Pd4Pt5Sn4", "space_group": "I4/m", "property": "optical response and colour of a metal", "method": {"name": "r²SCAN", "program": "dft", "known_error": "In our tests on 21 metals, its reflectance near 633 nm missed the measured one by 4 percentage points in the median, but by 19 to 28 in copper, TiN and AuAl₂, and in an earlier test by 38 in VN."}, "notes": ["The spectrum is that of independent particles, without local fields or spin–orbit coupling. The free electrons' damping isn't calculated, but taken as 0.1 eV. The transitions between bands are smeared by 0.1 eV, and their lifetimes, which would smooth peaks and dips, are left out.", "A reflectance is a flat surface's at normal incidence, and the colour is that of its mirror reflection in daylight. They and ε are means over polarisations. The film is free-standing and has that mean ε, and the sunlight is AM1.5G. The sphere is far smaller than the wavelength, and a value for a range is a mean over photon energy.", "The lowest plasmon is taken as the first energy at which ε₁ rises through zero with an ε₂ under 2, or under 5 if that zero is sharp."], "values": {"unscreened_plasma_energy_of_free_electrons_eV": 3.77, "least_unscreened_plasma_energy_over_polarisations_eV": 3.65, "polarisation_of_plasmon_and_onset": "none, as they are those of the mean ε", "lowest_plasmon_eV": null, "interband_onset_eV": null, "reflectance_percent": {"450 nm": 50, "550 nm": 53, "633 nm": 57, "650 nm": 58}, "permittivity_at_633_nm": {"ε1": -3.8, "ε2": 19}, "interband_ε2": {"0.5 eV": 60, "0.75 eV": 44, "1 eV": 38, "1.25 eV": 33, "1.5 eV": 29, "2 eV": 18, "3 eV": 13, "5 eV": 8.5}, "plasmonic_quality_−ε1/ε2_at_633_nm": 0.21, "colour_CIELAB": {"L*": 78, "a*": 2, "b*": 3, "C*": 4}, "sunlight_absorbed_by_an_opaque_piece_percent": 41, "daylight_through_a_10_nm_film_percent": 26, "width_of_hyperbolic_range_eV": 0.0, "absorption_of_a_small_sphere_in_water_um2_per_um3": {"400 to 700 nm": 17, "700 to 1350 nm": 4.8}, "mean_interband_ε2_from_800_to_2500_nm": 39}, "structure": {"cell": {"a": 10.384, "c": 4.052}, "sites": [["Pd", "8h", 0.0886, 0.3908, 0], ["Pt", "2a", 0, 0, 0], ["Pt", "8h", 0.3127, 0.5756, 0], ["Sn", "8h", 0.1196, 0.7593, 0]], "relaxed_in": "r²SCAN", "starting_structure": "a calculated one from the Alexandria database"}, "ground_state": {"method": "r²SCAN", "program": "dft", "energy_above_hull_meV_per_atom": 88, "magnetic_order": "none"}, "notes_on_the_results": {"notes": ["The free electrons' plasma energy is 3.77 eV (3.6 across c and 4.0 along c). The mean ε₁ first rises through zero at 3.78 eV, but with an ε₂ of 9.0 that is too damped to count as a plasmon. The mean ε has no plasmon up to 24 eV.", "The mean ε₂ of the transitions between bands is already over 1 at 0.3 eV, the lowest energy that is looked at, so no onset is given.", "At 633 nm, by axis, ε is −6.0 + 20i across c and 0.50 + 16i along c. Depending on the polarisation, it reflects 60% across c and 50% along c, a contrast of 10 points.", "The absorption of a small sphere of it in water has no strong, clear peak between 0.5 and 5 eV, but rises to 48 μm² per μm³ by 5 eV. The sphere's plasmon needs ε₁ near −3.5 and a small ε₂.", "From 1.93 eV to 2.81 eV, ε₁ is negative for one polarisation and positive for another, and that is the widest of several such stretches. But to count as hyperbolic it has to be larger in size than ε₂ in both, and no such range is 0.05 eV wide. Within that stretch it comes nearest at 2.44 eV, where ε is −2.4 + 15i across c and 1.7 + 16i along c."]}, "run_times": {"this_property": ["r²SCAN single point with independent-particle optics (13 atoms, 324 k-points, 162-point k-mesh for the optics, 220 bands, k·p interpolation between the k-points): 3.7 min on 4 vCPUs (Intel Xeon)."]}}